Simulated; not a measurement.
{"formula": "Au6ZnAl", "space_group": "P-6m2", "property": "electric field gradients and quadrupole couplings", "method": {"name": "r²SCAN", "program": "dft", "known_error": "These runs use's own PAW data, which differ from the ground state's."}, "notes": ["The gradients are for atoms at rest. Vzz is the tensor's principal value of largest size. A coupling is the size of eQVzz/h, for the isotope's tabulated quadrupole moment Q (Stone, IAEA, INDC(NDS)-0833, 2021). A site's number counts its element's sites in the structure's order.", "Spin–orbit coupling is left out, which can move the gradients at and beside Au. In our tests it moved some heavy elements' by next to nothing, and Bi's in Bi₂Se₃ by over half."], "caution": "Some of these results are doubtful; see the notes after them.", "structure": {"cell": {"a": 5.73, "c": 4.692}, "sites": [["Au", "3j", 0.4967, 0.5033, 0], ["Au", "3k", 0.836, 0.164, 0.5], ["Zn", "1a", 0, 0, 0], ["Al", "1d", "1/3", "2/3", 0.5]], "relaxed_in": "r²SCAN", "starting_structure": "a calculated one from the Open Quantum Materials Database"}, "values": {"sites": {"Au1": {"Vzz_1e21_V_per_m2": -7.04, "asymmetry": 0.82, "Vzz_axis": "at right angles to c", "isotope": "197Au", "quadrupole_coupling_size_MHz": 93.2, "highest_NQR_line_MHz": 51.6}, "Au2": {"Vzz_1e21_V_per_m2": -6.9, "asymmetry": 0.13, "Vzz_axis": "at right angles to c", "isotope": "197Au", "quadrupole_coupling_size_MHz": 91.2, "highest_NQR_line_MHz": 45.7}, "Zn": {"Vzz_1e21_V_per_m2": -1.02, "asymmetry": 0.0, "isotope": "67Zn", "quadrupole_coupling_size_MHz": 3.01, "highest_NQR_line_MHz": 0.904}, "Al": {"Vzz_1e21_V_per_m2": -0.11, "asymmetry": 0.0, "isotope": "27Al", "quadrupole_coupling_size_MHz": 0.379, "highest_NQR_line_MHz": 0.114}}}, "ground_state": {"method": "r²SCAN", "program": "dft", "energy_above_hull_meV_per_atom": 40, "magnetic_order": "none"}, "notes_on_the_results": {"notes": ["By Löwdin's projections in the DFT code, Au1's d orbitals hold 9.73 electrons, and dxy + dx²−y² − (dxz + dyz)/2 − dz² is +0.01, with z along the axis of Vzz; Au2's d orbitals hold 9.73 electrons, and dxy + dx²−y² − (dxz + dyz)/2 − dz² is −0.01, with z along the axis of Vzz. These counts move charge from anions to cations, so they compare only between sites with like neighbours, and to about 0.03 electron. A positive imbalance makes Vzz more positive, but uneven p orbitals, which aren't counted, often outweigh it.", "The gradient at Au1 and Au2 is less sure than the known error says. Those of linear gold(I) were 11 to 38% too small, and those of square-planar gold(III) up to 1.9 mm/s off, most of all where the measured one is near zero.", "At Zn and Al, a coarser mesh of k-points may change the gradient by up to a quarter, or by 0.04 × 10²¹ V/m² where it is small.", "Where the asymmetry is near 1, Vzz's sign and axis say little."]}, "run_times": {"this_property": ["r²SCAN single point with electric field gradients (8 atoms, 3,528 k-points): 2.1 min on 4 vCPUs (Intel Xeon).", "r²SCAN single point with electric field gradients on a coarser k-mesh as a check (8 atoms, 1,694 k-points): 60 s on 4 vCPUs (Intel Xeon).", "r²SCAN single point (8 atoms, 891 k-points): 20 s on 4 vCPUs (AMD EPYC).", "Together these used 14 vCPU-minutes."]}}